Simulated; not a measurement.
{"material": "amorphous SiO₂/largely crystalline HfO₂ with an oxide layer of 75% Lu and 25% Be", "family": "dipole layers between amorphous silica and largely crystalline hafnia", "design": {"dopant": "Lu", "codopant": "Be", "share": 25}, "added_cations_1e14_per_cm2": {"Be": 1.81, "Lu": 5.44}, "method": "Learned potentials made this structure. NEP89 quenched the two films, and PET-MAD relaxed them, and then, with every mass set to 25 u, melted the middle of the stack at 5000 K, held it at 3200 K for 4.5 ps, cooled it to 1400 K in 9 ps and then to 100 K, and relaxed it. r²SCAN at 500 eV (PAW, Γ point, dipole correction) then relaxed it for up to 12 steps, towards 0.12 eV/Å. Atoms tagged 0 stayed where the potentials put them, and those tagged 2 moved as one body. The undoped stacks' and crystalline oxides' values were calculated beforehand in the DFT code, with the same PAW files. A threshold shift is the vacuum step of a blank, which is the same stack with a layer of HfO₂, less this stack's.", "check_against_measurements": "This method missed its check: for six elements, differences between mean shifts were 0.32 V off, where 0.25 was allowed and predicting no change gives 0.44. That supports a large change's direction, and not its size. The other quantities are unchecked. No measured shift was compared for Be. No measured shift was compared for Lu.", "limits": "There is no silicon channel, gate metal or fixed charge, and the layer was put at the interface by hand. The potentials have no explicit long-range electrostatics. PET-MAD's energies favour large dipoles more than r²SCAN's do, so it probably exaggerates differences between layers. The slab's free faces can set its gap. The melt's height is fixed by an assumed volume for each oxide, which the added thickness mostly repeats.", "note": "This is one small glass. Its step scatters from glass to glass by 0.6 to 1.2 V, depending on the layer, so only the mean of many is a prediction. A state's shares are as the DFT code divides it among the atoms, and another division would give other shares.", "zero_of_the_shifts": "The blank only adds HfO₂ to HfO₂, which should shift nothing, yet its vacuum step lies 0.26 ± 0.05 V from that of the stack with no layer, for an unknown cause. So the zero of these shifts is unsure by about that much, and those from the blank were mostly more negative than the measured ones. This layer's mean shift is negative from the blank and positive from the stack with no layer, so the calculation doesn't show which way it moves a threshold.", "threshold_shift_of_all_cells_V": {"mean": -0.246, "standard_error": 0.077, "cells": 128, "mean_from_the_stack_with_no_layer": 0.019}, "r2SCAN": {"vacuum_step_hafnia_less_silica_eV": -1.144, "slab_gap_eV": 3.913, "highest_filled_state_shares": {"O": 0.93, "Si": 0.0, "Hf": 0.04, "Lu": 0.02, "Be": 0.0}, "lowest_empty_state_shares": {"O": 0.53, "Si": 0.04, "Hf": 0.27, "Lu": 0.14, "Be": 0.01}, "threshold_shift_V": 0.396, "largest_force_left_eV_per_angstrom": 0.11, "dopants": {"Be": {"effective_coordination_number": 2.95, "oxygen_bond_angstrom": 1.557, "share_of_its_oxygens_on_Si": 0.4, "share_of_its_oxygens_on_Hf": 0.4}, "Lu": {"effective_coordination_number": 5.06, "oxygen_bond_angstrom": 2.186, "share_of_its_oxygens_on_Si": 0.5, "share_of_its_oxygens_on_Hf": 0.5}}, "Si_O_Si_bridges": 39, "oxygens_on_one_Si": 18, "O_O_bonds": 0}, "structure_from_the_learned_potentials": {"cell_angstrom": [10.5, 10.5, 29.0], "elements": "O Si Si O Si Si O O O O O O O O Si Si O Si O O Si O Si O O O O O O O O O Si Si Si Si O Si O O O O O O O O O Si Si Si O O Si O Si Si Si O O Si O Si O O O O O O O O Si O O O O Hf O Hf Hf O O Hf O O Hf O O O O O O O O O Hf O O O O Hf Hf O Hf Hf Hf O O Hf O Hf O O Hf Hf Hf O Hf O Hf Hf O Hf O O O O O O O O O O O O Hf O O Hf O O Hf Hf O O O O O O Lu Lu Lu O O Lu O Be O O Lu Lu O Be O", "tags": "0011110101001001111010101000011110000011100111111000010001011110000010012121122121112112222211121212122112222122222112121111111221211112222112121111111111111111111", "positions_angstrom": [[3.792, 8.636, 7.854], [7.759, 6.128, 6.121], [9.766, 1.041, 9.593], [5.3, 8.783, 12.727], [10.49, 8.754, 9.095], [1.61, 10.262, 10.99], [2.529, 9.743, 5.925], [4.224, 4.999, 10.041], [0.84, 8.974, 7.728], [9.74, 7.361, 9.087], [9.82, 1.981, 8.257], [0.315, 0.647, 6.237], [0.986, 8.889, 10.385], [5.934, 2.507, 5.831], [5.158, 8.145, 8.596], [7.542, 0.587, 11.465], [8.941, 6.819, 12.571], [3.173, 1.251, 9.22], [5.768, 2.813, 10.199], [5.305, 6.587, 8.213], [4.888, 1.72, 15.663], [7.894, 6.068, 7.732], [2.847, 6.59, 13.621], [7.062, 10.428, 5.785], [7.688, 4.494, 12.393], [6.581, 5.103, 5.673], [7.075, 1.338, 7.983], [5.059, 8.904, 5.548], [7.426, 7.683, 5.712], [4.912, 8.149, 10.203], [6.869, 1.48, 12.61], [6.426, 0.271, 10.3], [8.031, 5.825, 11.641], [0.003, 4.905, 6.26], [1.467, 10.311, 7.01], [2.9, 5.617, 6.054], [6.392, 8.9, 7.853], [5.436, 4.038, 6.138], [2.921, 6.534, 17.513], [3.95, 6.627, 12.369], [8.616, 1.494, 10.622], [0.161, 3.307, 6.107], [8.515, 2.015, 5.934], [6.605, 6.801, 11.692], [6.219, 2.144, 14.892], [0.638, 0.98, 10.497], [3.024, 2.699, 9.933], [9.674, 2.873, 15.303], [6.062, 1.478, 9.258], [7.073, 1.446, 6.364], [10.377, 5.223, 7.859], [4.625, 1.343, 8.562], [3.629, 8.592, 6.218], [8.588, 5.408, 10.157], [6.535, 8.962, 6.214], [9.963, 1.967, 6.637], [4.356, 5.309, 8.478], [8.066, 6.934, 15.269], [9.2, 5.596, 5.539], [4.281, 3.473, 10.64], [3.084, 0.087, 10.349], [5.126, 7.504, 11.671], [9.446, 10.002, 9.151], [1.372, 5.433, 5.586], [4.016, 4.548, 5.467], [2.956, 5.472, 7.68], [5.168, 4.098, 7.754], [2.117, 0.875, 8.084], [7.536, 9.401, 15.281], [3.246, 7.139, 5.646], [9.157, 5.873, 8.712], [8.125, 9.872, 12.378], [4.294, 7.447, 23.533], [0.585, 2.936, 16.07], [0.796, 10.261, 23.488], [6.008, 10.329, 19.391], [4.318, 9.039, 19.848], [0.796, 3.641, 21.998], [4.296, 8.893, 22.011], [2.547, 4.041, 17.91], [6.048, 5.056, 21.516], [2.552, 5.378, 19.395], [4.41, 6.423, 19.569], [6.361, 3.876, 17.78], [4.295, 3.64, 22.0], [5.183, 1.234, 17.181], [2.76, 9.086, 17.832], [6.048, 10.306, 21.526], [0.795, 5.007, 23.473], [7.794, 10.261, 23.487], [7.798, 5.008, 23.473], [2.546, 5.055, 21.517], [7.792, 3.853, 19.921], [9.931, 1.659, 18.766], [2.666, 10.342, 19.371], [7.793, 2.203, 23.529], [7.692, 6.39, 19.785], [7.793, 7.448, 23.531], [8.469, 2.243, 16.295], [6.045, 6.303, 23.103], [7.786, 8.166, 16.971], [4.294, 2.201, 23.531], [0.796, 8.895, 22.013], [3.62, 9.713, 13.522], [8.063, 2.73, 18.238], [2.546, 2.526, 21.716], [9.546, 7.78, 21.721], [7.796, 8.894, 22.012], [9.544, 10.307, 21.531], [6.169, 5.274, 19.384], [6.045, 7.78, 21.72], [2.545, 10.307, 21.529], [9.545, 6.302, 23.103], [9.544, 1.06, 23.112], [2.545, 6.303, 23.103], [0.758, 9.492, 19.72], [9.475, 5.605, 19.408], [0.796, 2.203, 23.528], [9.353, 10.326, 19.367], [6.045, 1.056, 23.11], [0.884, 6.791, 15.941], [0.782, 2.973, 18.043], [9.12, 4.392, 15.004], [2.254, 1.518, 18.308], [0.868, 4.003, 19.868], [9.609, 1.876, 14.064], [9.499, 4.189, 17.95], [9.545, 2.528, 21.717], [4.3, 10.259, 23.485], [4.343, 3.877, 19.801], [4.297, 5.007, 23.473], [3.043, 8.077, 14.344], [0.864, 6.549, 19.366], [4.385, 1.093, 19.59], [4.423, 7.793, 18.115], [9.546, 5.055, 21.515], [6.044, 2.528, 21.717], [7.794, 3.642, 21.998], [2.546, 7.781, 21.721], [7.526, 1.048, 19.095], [4.045, 2.617, 18.217], [2.545, 1.058, 23.111], [7.746, 9.196, 19.928], [0.796, 7.447, 23.532], [6.038, 9.092, 17.781], [5.651, 4.812, 14.703], [6.169, 6.578, 17.43], [3.168, 5.597, 14.945], [0.686, 7.942, 17.743], [7.47, 8.194, 13.488], [10.125, 6.136, 14.34], [4.098, 0.586, 14.792], [1.38, 6.246, 13.16], [7.197, 5.081, 16.021], [9.381, 9.403, 17.586], [2.287, 6.218, 16.141], [9.205, 6.897, 17.793], [1.976, 10.126, 12.55], [7.868, 0.838, 14.458], [6.113, 3.409, 13.074], [4.232, 3.491, 12.216], [4.247, 4.481, 15.215], [4.016, 3.087, 15.962]]}, "structure_after_r2SCAN": {"cell_angstrom": [10.5, 10.5, 29.0], "elements": "O Si Si O Si Si O O O O O O O O Si Si O Si O O Si O Si O O O O O O O O O Si Si Si Si O Si O O O O O O O O O Si Si Si O O Si O Si Si Si O O Si O Si O O O O O O O O Si O O O O Hf O Hf Hf O O Hf O O Hf O O O O O O O O O Hf O O O O Hf Hf O Hf Hf Hf O O Hf O Hf O O Hf Hf Hf O Hf O Hf Hf O Hf O O O O O O O O O O O O Hf O O Hf O O Hf Hf O O O O O O Lu Lu Lu O O Lu O Be O O Lu Lu O Be O", "tags": "0011110101001001111010101000011110000011100111111000010001011110000010012121122121112112222211121212122112222122222112121111111221211112222112121111111111111111111", "positions_angstrom": [[3.792, 8.636, 7.854], [7.759, 6.128, 6.121], [9.809, 1.052, 9.594], [5.438, 8.82, 12.684], [10.496, 8.753, 9.102], [1.641, 10.24, 11.002], [2.529, 9.743, 5.925], [4.215, 4.99, 10.036], [0.84, 8.974, 7.728], [9.717, 7.372, 9.09], [9.82, 1.981, 8.257], [0.315, 0.647, 6.237], [0.999, 8.879, 10.39], [5.934, 2.507, 5.831], [5.158, 8.145, 8.596], [7.622, 0.618, 11.404], [9.07, 6.841, 12.462], [3.174, 1.245, 9.222], [5.765, 2.818, 10.202], [5.305, 6.587, 8.213], [5.061, 1.693, 15.649], [7.894, 6.068, 7.732], [3.024, 6.587, 13.554], [7.062, 10.428, 5.785], [7.709, 4.553, 12.403], [6.581, 5.103, 5.673], [7.075, 1.338, 7.983], [5.059, 8.904, 5.548], [7.426, 7.683, 5.712], [4.939, 8.185, 10.196], [6.964, 1.482, 12.575], [6.466, 0.287, 10.287], [8.114, 5.835, 11.605], [0.003, 4.905, 6.26], [1.467, 10.311, 7.01], [2.9, 5.617, 6.054], [6.392, 8.9, 7.853], [5.436, 4.038, 6.138], [3.151, 6.741, 17.361], [4.161, 6.594, 12.348], [8.652, 1.575, 10.575], [0.161, 3.307, 6.107], [8.515, 2.015, 5.934], [6.746, 6.872, 11.587], [6.358, 2.133, 14.844], [0.669, 0.965, 10.515], [3.021, 2.683, 9.949], [9.895, 3.006, 15.128], [6.064, 1.488, 9.254], [7.073, 1.446, 6.364], [10.377, 5.223, 7.859], [4.625, 1.343, 8.562], [3.629, 8.592, 6.218], [8.637, 5.344, 10.139], [6.535, 8.962, 6.214], [9.963, 1.967, 6.637], [4.356, 5.309, 8.478], [8.272, 7.046, 15.141], [9.2, 5.596, 5.539], [4.271, 3.472, 10.644], [3.106, 0.066, 10.337], [5.262, 7.539, 11.634], [9.465, 10.014, 9.168], [1.372, 5.433, 5.586], [4.016, 4.548, 5.467], [2.956, 5.472, 7.68], [5.168, 4.098, 7.754], [2.117, 0.875, 8.084], [7.753, 9.503, 15.146], [3.246, 7.139, 5.646], [9.157, 5.873, 8.712], [8.297, 9.915, 12.25], [4.522, 7.703, 23.351], [0.804, 3.065, 15.901], [1.024, 10.517, 23.306], [6.213, 10.58, 19.182], [4.55, 9.276, 19.659], [1.024, 3.898, 21.816], [4.524, 9.149, 21.829], [2.788, 4.255, 17.737], [6.276, 5.312, 21.335], [2.785, 5.608, 19.222], [4.644, 6.663, 19.412], [6.562, 4.031, 17.637], [4.523, 3.897, 21.819], [5.411, 1.297, 17.183], [2.991, 9.304, 17.66], [6.275, 10.562, 21.345], [1.023, 5.263, 23.292], [8.021, 10.517, 23.306], [8.025, 5.264, 23.292], [2.774, 5.311, 21.336], [8.049, 4.101, 19.737], [10.16, 1.877, 18.58], [2.882, 10.556, 19.204], [8.021, 2.459, 23.347], [7.922, 6.619, 19.585], [8.021, 7.704, 23.35], [8.659, 2.437, 16.126], [6.272, 6.559, 22.922], [8.01, 8.307, 16.848], [4.521, 2.457, 23.35], [1.024, 9.151, 21.832], [3.756, 9.732, 13.486], [8.311, 2.941, 18.09], [2.774, 2.782, 21.534], [9.774, 8.036, 21.54], [8.023, 9.15, 21.83], [9.772, 10.563, 21.35], [6.399, 5.506, 19.205], [6.272, 8.036, 21.539], [2.772, 10.564, 21.347], [9.772, 6.558, 22.922], [9.772, 1.316, 22.931], [2.773, 6.559, 22.922], [0.982, 9.714, 19.544], [9.713, 5.808, 19.23], [1.023, 2.459, 23.346], [9.567, 10.544, 19.187], [6.272, 1.312, 22.928], [1.096, 6.926, 15.815], [1.019, 3.185, 17.864], [9.352, 4.52, 14.826], [2.472, 1.736, 18.179], [1.084, 4.239, 19.682], [9.831, 1.97, 13.92], [9.735, 4.401, 17.751], [9.772, 2.784, 21.536], [4.527, 10.515, 23.303], [4.559, 4.129, 19.644], [4.524, 5.263, 23.292], [3.264, 8.072, 14.287], [1.097, 6.778, 19.197], [4.579, 1.334, 19.519], [4.648, 8.011, 17.95], [9.774, 5.311, 21.334], [6.271, 2.784, 21.535], [8.022, 3.898, 21.817], [2.774, 8.037, 21.539], [7.761, 1.282, 18.967], [4.273, 2.813, 18.129], [2.773, 1.314, 22.929], [7.958, 9.432, 19.739], [1.023, 7.703, 23.35], [6.285, 9.253, 17.626], [5.764, 4.817, 14.652], [6.397, 6.728, 17.258], [3.289, 5.587, 14.873], [0.908, 8.167, 17.571], [7.634, 8.272, 13.371], [10.322, 6.277, 14.228], [4.266, 0.525, 14.828], [1.564, 6.332, 13.027], [7.382, 5.187, 15.858], [9.598, 9.61, 17.413], [2.478, 6.332, 16.044], [9.461, 7.095, 17.627], [2.063, 10.09, 12.555], [8.085, 0.942, 14.383], [6.157, 3.4, 13.025], [4.242, 3.479, 12.224], [4.365, 4.476, 15.163], [4.174, 3.065, 15.893]]}, "run_times": ["melt and quench of 2 cells with the learned potential PET-MAD, 64 runs (163 atoms): 2,660 to 5,688 s each on 4 vCPUs (AMD EPYC, Intel Xeon).", "r²SCAN relaxation, 128 runs (163 atoms): 134 to 571 s each on 16 vCPUs (AMD EPYC, Intel Xeon).", "HSE06 single point, 4 runs (163 atoms): 427 to 854 s each on 16 vCPUs (AMD EPYC, Intel Xeon)."]}